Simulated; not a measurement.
{"formula": "Cd2NiTeO6", "space_group": "P2_1/c", "property": "relaxed structure and formation energy", "method": {"name": "r²SCAN+U (U = 2.4 eV on Ni)", "program": "dft", "known_error": "On oxides and halides with a U in our tests, it missed measured formation enthalpies by 0.03 eV per atom and volumes by 1% on average. Its competing phases and elements may have used any of our builds. Put on one zero, their energies agreed within 0.13 meV per atom in nine of ten, but about one magnetic run in fifty ended in another state."}, "notes": ["A learned potential took the relaxation's first steps, and DFT finished it. No distortion of lower symmetry was looked for, except any that an order of spins or orbitals brings, so the crystal may be unstable against one.", "The values with spin–orbit coupling rest on a further run, with no atom moved and the spins started along c. All the others leave it out.", "The hull is built from a list of measured and predicted phases of these elements, in the same method. Most of those were relaxed by a learned potential and then loosely by DFT, which in a few left the potential's cell as it was.", "The energies of the metals with a U, and of O₂, F₂ and Cl₂, each have a shift that is fitted to measured formation enthalpies.", "A label such as O1 counts that element's sites, in the structure's order.", "The formation energy is relative to hcp Cd, Ni's fitted energy, trigonal Te and O₂'s fitted energy.", "Our list of phases has no other structure of this formula, so none was compared.", "Its gap is called direct or indirect in the zone of the magnetic cell, which is twice as large as the crystal's primitive cell and folds its bands.", "In our tests on oxides of divalent Mn or Ni, the gap in r²SCAN with a U was mostly too narrow, by up to 1.8 eV.", "r²SCAN+U can choose the wrong magnetic order, or give one to a crystal that really has none."], "structure": {"cell": {"a": 5.38, "b": 5.49, "c": 9.4, "beta": 124.59}, "sites": [["Cd", "4e", 0.2339, 0.0465, 0.747], ["Ni", "2a", 0, 0, 0], ["Te", "2d", 0.5, 0, 0.5], ["O", "4e", 0.1581, 0.194, 0.448], ["O", "4e", 0.2521, 0.7123, 0.4392], ["O", "4e", 0.368, 0.0434, 0.2615]], "relaxed_in": "r²SCAN+U (U = 2.4 eV on Ni)", "before_relaxation": {"source": "a calculated one from the Alexandria database", "space_group": "P2_1/c", "cell": {"a": 5.447, "b": 5.557, "c": 9.544, "beta": 124.53}, "sites": [["Cd", "4e", 0.2331, 0.0455, 0.7469], ["Ni", "2a", 0, 0, 0], ["Te", "2d", 0.5, 0, 0.5], ["O", "4e", 0.1584, 0.1968, 0.4469], ["O", "4e", 0.2482, 0.7136, 0.4379], ["O", "4e", 0.3698, 0.0443, 0.2619]]}}, "values": {"formation_energy_eV_per_atom": -1.348, "energy_above_hull_meV_per_atom": 9, "band_gap_eV": 1.91, "gap_is_direct": true, "least_direct_gap_eV": 1.91, "density_g_per_cm3": 7.37, "volume_Å3_per_atom": 11.43, "magnetic_order": "antiferromagnetic", "kind_of_order_is_decided_in_this_method": true, "net_moment_μB_per_formula_unit": 0.0, "formation_energy_with_spin_orbit_eV_per_atom": -1.339, "band_gap_with_spin_orbit_eV": 1.91, "dimensions_of_bonding": 3, "is_polar": false, "nearest_neighbours_Å": {"Te–O": 1.93, "Ni–O": 2.06, "Cd–O": 2.24}, "neighbours": {"Cd": "8 O at 2.24 to 2.81 Å [2 more O at 3.23 to 3.30 Å]", "Ni": "6 O (2 at 2.06, 2 at 2.10 and 2 at 2.12 Å) [NiO₆ octahedron, angles 87 to 93°]", "Te": "6 O (4 at 1.93 and 2 at 1.94 Å) [TeO₆ octahedron]", "O1": "1 Te at 1.93 Å, 1 Ni at 2.06 Å and 3 Cd (1 at 2.27, 1 at 2.58 and 1 at 2.72 Å)", "O2": "1 Te at 1.93 Å, 1 Ni at 2.10 Å and 3 Cd (1 at 2.26, 1 at 2.54 and 1 at 2.81 Å)", "O3": "1 Te at 1.94 Å, 1 Ni at 2.12 Å and 2 Cd at 2.24 and 2.34 Å"}, "shortest_distances_of_other_pairs_Å": {"Cd–Ni": 3.14, "Cd–Cd": 3.75}, "lowest_mixture_of_other_formulas": [{"formula": "Cd3TeO6", "space_group": "R-3", "share_of_atoms": 0.667, "formation_energy_eV_per_atom": -1.404, "structure_is_from": "OQMD"}, {"formula": "Ni3TeO6", "space_group": "R3", "share_of_atoms": 0.333, "formation_energy_eV_per_atom": -1.263, "structure_is_from": "the Materials Project"}], "energy_above_that_mixture_meV_per_atom": 9}, "notes_on_the_results": {"notes": ["Through its 8 O, Cd shares faces with 1 Ni and 1 Te, edges with 4 Cd, 2 Ni and 2 Te, and corners with 6 Cd, 1 Ni and 1 Te. Through its 6 O, Ni shares faces with 2 Cd, edges with 4 Cd, and corners with 2 Cd and 6 Te. Through its 6 O, Te shares faces with 2 Cd, edges with 4 Cd, and corners with 2 Cd and 6 Ni.", "The relaxed crystal is itself among the listed phases, one from Alexandria.", "Occupations of the d shells' natural orbitals, out of 1 for each spin, with U = 2.4 eV on Ni: Ni, majority 1.00 × 3, 0.99 × 2 and minority 1.00 × 3, 0.13, 0.12."]}, "run_times": {"relaxation_and_ground_state": ["The learned potential PET-OMat, first guess at the structure, which DFT may not use (20 atoms): 9 s on 4 vCPUs (AMD EPYC).", "r²SCAN+U single point, 8 runs: from 9 s (20 atoms, 36 k-points, spin-polarised, light settings) to 62 s (40 atoms, 18 k-points, spin-polarised, light settings) on 4 vCPUs, summing to 3.5 min.", "r²SCAN+U single point, 8 runs (spin-polarised): from 9 s (20 atoms, 36 k-points, light settings) to 52 s (40 atoms, 96 k-points) on 16 vCPUs, summing to 2.5 min.", "r²SCAN+U relaxation (20 atoms, 36 k-points, spin-polarised, 6 steps): 30 s on 4 vCPUs (Intel Xeon 6975P-C).", "r²SCAN+U single point with band energies (40 atoms, 96 k-points, bands at 68 k-points, spin-polarised): 5 s on one H100 GPU.", "r²SCAN+U single point with band energies, 2 runs (40 atoms, spin-polarised): 21 s (16 k-points, bands at 11 k-points) and 37 s (96 k-points, bands at 7 k-points) on 16 vCPUs (AMD EPYC).", "r²SCAN+U+SOC single point with band energies (40 atoms, 16 k-points, bands at 11 k-points): 6 s on one H100 GPU.", "Together these used 73 vCPU-minutes and 11 s of an H100."]}}